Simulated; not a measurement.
{"formula": "AuIr(SO4)2", "space_group": "C2/m", "property": "effective masses", "method": {"name": "r²SCAN without spin–orbit coupling or phonons, as the bare bands' conductivity masses, averaged over each edge's carriers at 300 K", "program": "The DFT code and BoltzTraP2 26.3.1", "known_error": "We have no test on the edges of a gap that may lie between d levels, whose masses depend strongly on the functional."}, "notes": ["A carrier's mass is the harmonic mean over directions.", "The distance to the next band is the least at one k-point, among the states within 0.1 eV of the edge.", "Spin–orbit coupling on its heavy atoms can change the masses markedly.", "Values are capped at 50 mₑ. A heavier mass is only rough, and the interpolation's noise can make it far too light.", "Coordinates of k are in the reciprocal axes of the conventional cell.", "The remaining notes are on the crystal's structure and ground state.", "In our tests on compounds of Rh, Ir, Pd, Pt or Au with oxygen or a halogen, the gap in r²SCAN was typically 30 to 50% narrower than HSE06's, which may itself be too wide."], "caution": "Some of these results are doubtful; see the notes after them.", "structure": {"cell": {"a": 8.089, "b": 5.212, "c": 8.106, "beta": 98.7}, "sites": [["Au", "2a", 0, 0, 0], ["Ir", "2c", 0, 0, 0.5], ["S", "4i", 0.3318, 0, 0.3065], ["O", "4i", 0.2337, 0, 0.14], ["O", "4i", 0.2393, 0, 0.45], ["O", "8j", 0.0581, 0.2684, 0.6836]], "relaxed_in": "r²SCAN", "starting_structure": "a calculated one from the Alexandria database"}, "values": {"electron_mass_mₑ": 0.91, "electron_masses_by_direction_mₑ": {"along [101]": 0.6, "along b": 0.62, "along [10−1]": "over 50"}, "electron_density_of_states_mass_mₑ": 4.0, "effective_density_of_conduction_states_at_300_K_per_cm3": 2e+20, "conduction_bottom_at": "zone-boundary point k = (0.5, 0.5, 0)", "distance_to_the_next_conduction_band_eV": 0.65, "hole_mass_mₑ": 2.2, "hole_masses_by_direction_mₑ": {"along b": 1.0, "at 4° from the normal to the ab plane": 2.9, "at 4° from a": 16}, "hole_density_of_states_mass_mₑ": 4.7, "effective_density_of_valence_states_at_300_K_per_cm3": 2.5e+20, "valence_top_at": "zone-boundary point k = (0.5, 0.5, 0)", "distance_to_the_next_valence_band_eV": 0.47}, "ground_state": {"method": "r²SCAN", "program": "dft", "energy_above_hull_meV_per_atom": 68, "magnetic_order": "none"}, "notes_on_the_results": {"notes": ["Electrons, whose edge lies at the zone-boundary point k = (0.5, 0.5, 0): 0.60 mₑ along [101], 0.62 along b and 95 along [10−1], with a harmonic mean of 0.91. Their density-of-states mass, with all bands and valleys, is 4.03 mₑ. At the edge's own wavevector, the next band lies 0.88 eV higher. Among the states within 0.1 eV of the edge, that vertical distance falls to about 0.65 eV.", "The gap of these bands, 1.80 eV, is well under HSE06's with spin–orbit coupling, 3.19, so their edges may be other states than the real ones, or have other shapes."]}, "run_times": {"this_property": ["r²SCAN single point with band energies (12 atoms, 64 k-points, bands at 86 k-points): 14 s on 4 vCPUs (AMD EPYC).", "r²SCAN single point with band energies, 4 runs (12 atoms, 64 k-points): from 12 s (bands at 262 k-points) to 15 s (bands at 320 k-points) on 16 vCPUs (AMD EPYC), summing to 55 s.", "BoltzTraP2, band interpolation and Boltzmann transport (12 atoms, 3 bands, 614 irreducible k-points): 8 s on 4 vCPUs (AMD EPYC).", "Together these used 16 vCPU-minutes."]}}